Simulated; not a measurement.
{"formula": "Sn3N4", "space_group": "Fd-3m", "property": "the elastic constants, and the bulk, shear and Young's moduli", "method": {"name": "small strains, starting from the crystal as relaxed in SCAN", "program": "VASP 6.6.1", "run_in": "SCAN", "as_run": ["VASP strained the relaxed crystal, in SCAN."], "in_general": "The cell is strained slightly along each independent direction, its atoms are relaxed, and the elastic constants are read from the stresses, in the ground state's own method and magnetic order. The moduli are Hill's means for a dense polycrystal at 0 K. They say how a perfect crystal gives at first, and nothing of when it yields or breaks. Our DFT code, VASP or ABINIT gives the forces and stresses, and our own scripts fit the constants to them. Outside our DFT code they also relax the atoms, and they correct VASP's stress for its cutoff."}, "notes": ["VASP strained the relaxed crystal, in SCAN."], "structure": {"origin_choice": 2, "cell": {"a": 9.037}, "sites": [["Sn", "8a", 0.125, 0.125, 0.125], ["Sn", "16d", 0.5, 0.5, 0.5], ["N", "32e", 0.259, 0.259, 0.259]], "relaxed_in": "SCAN", "starting_structure": "a calculated one from the Materials Project"}, "values": {"bulk_modulus_in_GPa": 185, "shear_modulus_in_GPa": 107, "Young's_modulus_in_GPa": 269}, "notes_on_the_results": {"notes": ["Elastic constants in GPa (atoms relaxed under strains of about 1%): C₁₁ = 280, C₁₂ = 137, C₄₄ = 140.", "A polycrystal, by Hill's mean: bulk modulus 185 GPa, shear modulus 107 GPa, Young's modulus 269 GPa, Poisson's ratio 0.26."]}, "run_times": {"this_calculation": ["The learned potential PET-OMat, finite-difference Hessian to precondition DFT's relaxation, 2 runs (14 atoms): 24 s each on 4 vCPUs (AMD EPYC).", "VASP, SCAN relaxation in a fixed cell for the elastic constants, 2 runs (14 atoms, 7×7×7 k-mesh, 3 steps): 16 to 24 min each on 16 vCPUs (Intel Xeon).", "Together these used 11 vCPU-hours."]}}